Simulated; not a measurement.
{"formula": "NiSi4P4", "space_group": "P1", "property": "band gap", "method": {"name": "HSE06, without phonons or spin–orbit coupling, but for the values that name the coupling", "program": "dft", "known_error": "In our tests on eight compounds of Cr, Fe, Co or Ni without moments, HSE06's gap was always wider than the measured one, by 0.5 to 2.3 eV, about as much as it lay above plain r²SCAN's."}, "notes": ["HSE06's band edges were sought on its k-mesh, at points where the ground state's bands lie at or near their edges, and where its own levels pointed to a narrower gap. So a place that symmetry doesn't fix is usually taken from those bands, and is only rough.", "The change that spin–orbit coupling makes to the gap is from HSE06 made self-consistent with it.", "Coordinates of k are in the reciprocal axes of the conventional cell."], "caution": "The crystal's structure or ground state is in some doubt; see the notes after the results.", "structure": {"cell": {"a": 5.023, "b": 5.849, "c": 6.018, "alpha": 88.3, "beta": 72.04, "gamma": 65.53}, "sites": [["Ni", "1a", 0, 0, 0], ["Si", "1a", 0.2894, 0.3601, 0.3793], ["Si", "1a", 0.4159, 0.6386, 0.831], ["Si", "1a", 0.7201, 0.7757, 0.1909], ["Si", "1a", 0.9055, 1.0024, 0.6559], ["P", "1a", 0.2012, 0.0323, 0.2842], ["P", "1a", 0.41, 0.2869, 0.7075], ["P", "1a", 0.6647, 0.4176, 0.087], ["P", "1a", 0.8161, 0.6823, 0.5378]], "relaxed_in": "r²SCAN", "starting_structure": "a calculated one from the Alexandria database"}, "values": {"band_gap_eV": 0.14, "gap_type": "indirect", "valence_top_at": "near k = (0.35, 0.36, −0.39)", "conduction_bottom_at": "zone-boundary point k = (0, 0, 0.5)", "least_direct_gap_eV": 0.88, "least_direct_gap_at": "near k = (0.08, 0.49, 0.19)", "band_gap_with_spin_orbit_eV": 0.13, "least_direct_gap_with_spin_orbit_eV": 0.86}, "ground_state": {"method": "r²SCAN", "program": "dft", "energy_above_hull_meV_per_atom": 83, "band_gap_eV": 0.0, "magnetic_order": "none"}, "notes_on_the_results": {"notes": ["The remaining notes are on the crystal's structure and ground state.", "The crystal's relaxation moved far from the starting structure.", "The ground state's bands, in r²SCAN, touch or overlap only slightly, and that functional can close a real gap."]}, "run_times": {"this_property": ["HSE06 single point with band energies, 9 runs (9 atoms): from 17 s (120 k-points, bands at 1 k-point) to 29 s (120 k-points, bands at 15 k-points) on 16 vCPUs (AMD EPYC), summing to 3.3 min.", "r²SCAN+SOC single point with band energies (9 atoms, 210 k-points, with a search for the band edges over many further k-points): 22 s on 16 vCPUs (AMD EPYC).", "HSE06+SOC single point with band energies, 3 runs (9 atoms, 60 k-points): from 91 s (bands at 14 k-points) to 2.1 min (bands at 15 k-points) on 16 vCPUs (AMD EPYC), summing to 5.7 min.", "Together these used 2.5 vCPU-hours."]}}